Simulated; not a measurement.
{"formula": "Sr3Au3Sn8", "space_group": "C2/m", "property": "electric field gradients and quadrupole couplings", "method": {"name": "r²SCAN", "program": "dft", "known_error": "These runs use's own PAW data, which differ from the ground state's."}, "notes": ["The gradients are for atoms at rest. Vzz is the tensor's principal value of largest size. A coupling is the size of eQVzz/h, for the isotope's tabulated quadrupole moment Q (Stone, IAEA, INDC(NDS)-0833, 2021). A site's number counts its element's sites in the structure's order.", "Spin–orbit coupling is left out, which can move the gradients at and beside Au and Sn. In our tests it moved some heavy elements' by next to nothing, and Bi's in Bi₂Se₃ by over half.", "The remaining notes are on the crystal's structure and ground state.", "r²SCAN puts grey tin, the reference for Sn, about 0.1 eV per atom too far below white tin, the metal (against the real difference in Mehl et al., arXiv:2010.07168). So a metal's formation energy can be about 0.1 eV too high for each Sn atom, as our fit to measured intermetallics also finds, with a wide scatter. That changes its energy above the hull only where elemental Sn is a competing phase."], "caution": "Some of these results are doubtful; see the notes after them.", "structure": {"cell": {"a": 16.963, "b": 5.103, "c": 10.509, "beta": 124.39}, "sites": [["Sr", "2a", 0, 0, 0], ["Sr", "4i", 0.2996, 0, 0.3184], ["Au", "2c", 0, 0, 0.5], ["Au", "4i", 0.3412, 0, 0.6834], ["Sn", "4i", 0.1411, 0, 0.4262], ["Sn", "4i", 0.1478, 0, 0.8747], ["Sn", "4i", 0.3437, 0, 0.9482], ["Sn", "4i", 0.4894, 0, 0.303]], "relaxed_in": "r²SCAN", "starting_structure": "a calculated one from the Alexandria database"}, "values": {"sites": {"Sr1": {"Vzz_1e21_V_per_m2": -1.42, "asymmetry": 0.01, "isotope": "87Sr", "quadrupole_coupling_size_MHz": 10.5, "highest_NQR_line_MHz": 1.75}, "Sr2": {"Vzz_1e21_V_per_m2": 1.45, "asymmetry": 0.76, "isotope": "87Sr", "quadrupole_coupling_size_MHz": 10.7, "highest_NQR_line_MHz": 1.69}, "Au1": {"Vzz_1e21_V_per_m2": -15.6, "asymmetry": 0.18, "Vzz_axis": "towards a neighbouring Sn", "isotope": "197Au", "quadrupole_coupling_size_MHz": 206, "highest_NQR_line_MHz": 104}, "Au2": {"Vzz_1e21_V_per_m2": -5.0, "asymmetry": 0.98, "isotope": "197Au", "quadrupole_coupling_size_MHz": 66.1, "highest_NQR_line_MHz": 38.0}, "Sn1": {"Vzz_1e21_V_per_m2": -11.6, "asymmetry": 0.13}, "Sn2": {"Vzz_1e21_V_per_m2": -11.3, "asymmetry": 0.36}, "Sn3": {"Vzz_1e21_V_per_m2": -3.53, "asymmetry": 0.27}, "Sn4": {"Vzz_1e21_V_per_m2": -16.3, "asymmetry": 0.56}}}, "ground_state": {"method": "r²SCAN", "program": "dft", "energy_above_hull_meV_per_atom": 101, "magnetic_order": "none"}, "notes_on_the_results": {"notes": ["At Au2, a coarser mesh of k-points changes the gradient by 7%.", "By Löwdin's projections in the DFT code, Au1's d orbitals hold 9.68 electrons, and dxy + dx²−y² − (dxz + dyz)/2 − dz² is +0.05, with z along the axis of Vzz; Au2's d orbitals hold 9.63 electrons, and dxy + dx²−y² − (dxz + dyz)/2 − dz² is +0.03, with z along the axis of Vzz. These counts move charge from anions to cations, so they compare only between sites with like neighbours, and to about 0.03 electron. A positive imbalance makes Vzz more positive, but uneven p orbitals, which aren't counted, often outweigh it.", "The gradient at Au1 and Au2 is less sure than the known error says. Those of linear gold(I) were 11 to 38% too small, and those of square-planar gold(III) up to 1.9 mm/s off, most of all where the measured one is near zero.", "At Sr1, Sr2, Sn1, Sn2, Sn3 and Sn4, a coarser mesh of k-points may change the gradient by up to a quarter, or by 0.04 × 10²¹ V/m² where it is small.", "Where the asymmetry is near 1, Vzz's sign and axis say little."]}, "run_times": {"this_property": ["r²SCAN single point with electric field gradients (14 atoms, 540 k-points): 39 s on 16 vCPUs (Intel Xeon).", "r²SCAN single point with electric field gradients on a coarser k-mesh as a check (14 atoms, 240 k-points): 64 s on 4 vCPUs (Intel Xeon).", "r²SCAN single point (14 atoms, 240 k-points): 21 s on 16 vCPUs (AMD EPYC).", "Together these used 20 vCPU-minutes."]}}